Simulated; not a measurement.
{"formula": "LaZn3As3", "space_group": "Pnma", "property": "point defect", "of": {"defect": "Zr on La's site"}, "method": {"name": "HSE06 supercell at one k-point, with the atoms held where r²SCAN left them after a search in PBEsol, and corrected for its size", "program": "VASP 6.6.1, with our DFT code for the band gap and the permittivities, and pydefect 0.10.1 for the correction"}, "notes": ["VASP then ran HSE06 on four of the defect's structures and on the perfect cell, with the atoms held. Those are the states that were stable in r²SCAN or might become so, with any other spin that lay lowest in PBEsol but that neither of the two could hold, and the hybrid hasn't tested any other charge. The valence-band top is the perfect cell's highest level, moved by r²SCAN's step from its k-point to the true top, and the gap of 0.4 eV is HSE06's by our DFT code.", "Only the nearest neighbours are listed, so longer bonds may be left out.", "A shallow level's depth isn't the hybrid's own, since the model takes its mass and permittivity from the study in r²SCAN."], "caution": "Some of these results are doubtful; see the notes after them.", "values": {"host_band_gap_eV": 0.44, "stable_charges": [1, 0], "further_charges_may_be_stable": true, "transition_levels": [{"charges": "+1/0", "above_valence_band_eV": 0.44, "below_conduction_band_eV": 0.0, "kind": "shallow donor"}]}, "structure": {"cell": {"a": 12.613, "b": 4.1, "c": 11.563}, "sites": [["La", "4c", 0.1622, 0.25, 0.0602], ["Zn", "4c", 0.0511, 0.25, 0.7655], ["Zn", "4c", 0.2211, 0.25, 0.3485], ["Zn", "4c", 0.4339, 0.25, 0.9643], ["As", "4c", 0.138, 0.25, 0.5664], ["As", "4c", 0.3543, 0.25, 0.7634], ["As", "4c", 0.4139, 0.25, 0.382]], "relaxed_in": "r²SCAN", "starting_structure": "a measured one from the Crystallography Open Database"}, "ground_state": {"method": "r²SCAN", "program": "our DFT code", "energy_above_hull_meV_per_atom": 0, "magnetic_order": "none"}, "notes_on_the_results": {"notes": ["Charges from +1 to −1 were calculated, in a supercell of 84 atoms whose images lie 11.6 Å apart. There, at one mean-value k-point, away from Γ, VASP relaxed ten defect structures with PBEsol, and then, with r²SCAN, the best at each charge that the defect held. A relaxation stops, often at its first step in the second functional, once it is predicted to gain under 4 meV more in the first or 8 meV in the second, and that gain is counted. One that runs out of steps may have up to 50 meV left. The size correction (after Kumagai and Oba) uses a static permittivity of 23 to 32 by axis, from our DFT code's perturbation theory with r²SCAN. That functional gives this crystal a direct gap of only 0.50 eV, so the permittivity is a rough one, from a coarse k-mesh that avoids the points of high symmetry.", "As the Fermi level rises through the gap, the defect's charge goes from +1 to 0. (+1/0) is shallow: no deeper state of its electron was found, and a hydrogen-like model with a calculated band mass of 0.35 free-electron masses binds it by under 0.01 eV. No negative state was found to be stable in the gap (though the crossing (+1/−1) lies only 0.26 eV inside the conduction band).", "Counting from the valence-band top, the study from r²SCAN's energies, in the same gap, has (+1/0) at 0.41 eV.", "At a charge of +1, it has 7 As at 2.88 to 3.25 Å and 4 Zn at 3.21 to 3.55 Å, where La had 7 As at 3.06 to 3.25 Å and 5 Zn at 3.42 to 3.69 Å (of which 1 Zn is now 3.92 Å away).", "Where Zr has a partly filled d or f shell, its levels are less sure, since its structures and spins come from semilocal functionals, and a hybrid too can misplace such a shell. Much of the conduction-band bottom lies on La, whose 4f levels r²SCAN misplaces, so the defect's levels are less sure than usual. At a charge of −1 the extra electrons spread widely from each of the search's usual starting structures that settled in PBEsol, whose conduction band lies too low. So four distorted starting structures were relaxed again at a k-point where that band lies 0.39 eV higher. The lowest structure that kept those electrons localised gave no such state back at the usual k-point, with its atoms held. A DX centre isn't ruled out.", "Another form of this crystal is 3 meV per atom lower, so this one may be unstable to a distortion that this supercell can't hold.", "The remaining notes are on the crystal's structure and ground state.", "In r²SCAN, a gap as narrow as this crystal's is often half the real one, or less."], "on_the_method": {"known_error": "Twenty donors' levels were 0.13 eV from measured ones on average, but the eight deeper than 0.1 eV were 0.3 off and the worst 1.2."}}, "run_times": {"this_property": ["Our DFT code, r²SCAN single point (28 atoms, 20 k-points): 16 s on 4 vCPUs (Intel Xeon 6975P-C).", "Our DFT code, HSE06 single point with band energies (28 atoms, 24 k-points, bands at 1 k-point): 7.1 min on 32 vCPUs (Intel Xeon).", "Our DFT code, r²SCAN single point with band energies (28 atoms, 32 k-points, bands at 4 k-points): 42 s on 4 vCPUs (Intel Xeon).", "Our DFT code, r²SCAN DFPT permittivity and Born charges with their ground state (28 atoms, 12 k-points): 12 min on 16 vCPUs (Intel Xeon).", "Our DFT code, r²SCAN DFPT Γ-point phonons with their ground state (28 atoms, 12 k-points): 39 min on 16 vCPUs (Intel Xeon).", "pydefect, finite-size charge corrections, 19 runs: 2 to 5 s each on 4 vCPUs, summing to 57 s.", "Its runs, timed or not, include those on the perfect crystal, and the semilocal search for the defect's structures."]}}